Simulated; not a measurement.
{"formula": "PdBrCl", "space_group": "P2_1/c", "property": "orbital make-up of the electronic states", "method": {"name": "r²SCAN+rVV10, with Löwdin's projections of the states", "program": "our DFT code", "known_error": "In our tests on 61 crystals, our DFT code and VASP agreed within 0.05 eV on a centre and 1 point on a share nine times in ten, but another choice of orbitals often changes a share by 10 to 60% of itself, and typically moves a centre by 0.1 eV, or by 0.3 for an early metal's d and 0.7 for a metal's p."}, "notes": ["Our DFT code projects the states on free atoms' orbitals, made orthogonal by Löwdin's method, and our own script averages over energy, so counts and shares are approximate.", "A shell's centre is the mean energy of the middle 80% of its filled states, over all its element's atoms, and its marks are the means around their 10% and 90% points. Its count includes its share of the bonds, so a formally empty shell has one too.", "Energies are from the valence-band top, and states are counted down to −12 eV, or −17 for Br 4p and Cl 3p. A shell may have gaps between its marks, so its centre is a mean and needn't be a level. Weight in a distant band can pull a mark far out, and the centre too.", "The shares of the highest filled and the lowest empty state are means over any states that are degenerate with them. Those within 0.3 eV can differ, since a flatter band nearby can outweigh that state.", "The rest of the states lies in shells that aren't named, such as most elements' outer s, or in no orbital, as between the atoms. Most metals' empty p shells aren't projected on, so their neighbours' counts and shares take in part of that weight.", "These states are calculated without spin–orbit coupling, which would split Br 4p.", "The remaining notes are on the crystal's structure and ground state.", "In our tests on compounds of Rh, Ir, Pd, Pt or Au with oxygen or a halogen, the gap in r²SCAN+rVV10 was typically 30 to 50% narrower than HSE06's, which may itself be too wide."], "caution": "The crystal's structure or ground state is in some doubt; see the notes after the results.", "values": {"filled_shells": {"Pd 4d": {"electrons_per_atom": 8.8, "centre_eV": -1.96, "lower_mark_eV": -4.8, "upper_mark_eV": -0.4}, "Br 4p": {"electrons_per_atom": 5.2, "centre_eV": -2.92, "lower_mark_eV": -5.1, "upper_mark_eV": -0.5}, "Cl 3p": {"electrons_per_atom": 5.3, "centre_eV": -3.26, "lower_mark_eV": -5.2, "upper_mark_eV": -0.8}}, "shares_within_0.3_eV_of_the_valence_band_top_percent": {"Pd 4d": 56, "Br 4p": 25, "Cl 3p": 14, "the rest": 5}, "shares_within_0.3_eV_of_the_conduction_band_bottom_percent": {"Pd 4d": 46, "Br 4p": 29, "Cl 3p": 19, "the rest": 6}, "shares_of_the_highest_filled_state_percent": {"Pd 4d": 62, "Br 4p": 20, "Cl 3p": 10, "the rest": 8}, "shares_of_the_lowest_empty_state_percent": {"Pd 4d": 47, "Br 4p": 33, "Cl 3p": 12, "the rest": 8}}, "structure": {"cell": {"a": 5.945, "b": 7.991, "c": 6.322, "beta": 103.33}, "sites": [["Pd", "4e", 0.248, 0.1304, -0.0008], ["Br", "4e", 0.0143, 0.5779, 0.2617], ["Cl", "4e", 0.4679, 0.178, 0.7426]], "relaxed_in": "r²SCAN+rVV10", "starting_structure": "a calculated one, made by putting other elements into a structure from the Materials Project or the Crystallography Open Database and relaxing it with the learned potential PET-OMat"}, "ground_state": {"method": "r²SCAN+rVV10", "program": "our DFT code", "energy_above_hull_meV_per_atom": 13, "magnetic_order": "none"}, "notes_on_the_results": {"notes": ["The remaining notes are on the crystal's structure and ground state.", "The crystal's relaxation moved far from the starting structure."]}, "run_times": {"this_property": ["Our DFT code, r²SCAN+rVV10 single point with density of states (12 atoms, 80 k-points, 630-point k-mesh for the density of states): 31 s on 16 vCPUs (Intel Xeon)."]}}